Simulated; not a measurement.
{"formula": "Sr2InSbO6", "space_group": "P2_1/c", "property": "band gap", "method": {"name": "HSE06, without phonons or spin–orbit coupling, but for the values that name the coupling", "program": "dft", "known_error": "In our tests on 31 oxides and halides of Zn, Cd, Ga, In, Ge, Sn or Sb, HSE06's gap was nearly always narrower than the measured one, by 0.55 eV on average."}, "notes": ["The change that spin–orbit coupling makes to the gap is from HSE06 made self-consistent with it.", "Coordinates of k are in the reciprocal axes of the conventional cell."], "caution": "The crystal's structure or ground state is in some doubt; see the notes after the results.", "structure": {"cell": {"a": 5.736, "b": 5.754, "c": 9.925, "beta": 125.2}, "sites": [["Sr", "4e", 0.2563, 0.0298, 0.75], ["In", "2a", 0, 0, 0], ["Sb", "2d", 0.5, 0, 0.5], ["O", "4e", 0.1901, 0.016, 0.2604], ["O", "4e", 0.2628, 0.7064, 0.0362], ["O", "4e", 0.3338, 0.2258, 0.038]], "relaxed_in": "r²SCAN", "starting_structure": "a calculated one from the Materials Project"}, "values": {"band_gap_eV": 3.56, "gap_type": "indirect", "valence_top_at": "zone-boundary point k = (0.5, 0.5, −0.5)", "conduction_bottom_at": "Γ", "least_direct_gap_eV": 3.61, "least_direct_gap_at": "Γ", "band_gap_with_spin_orbit_eV": 3.56, "least_direct_gap_with_spin_orbit_eV": 3.62}, "measured": ["The measured optical gap is about 4 eV, leaving aside a weak absorption at lower energies, at room temperature, by diffuse reflectance, on a powder, taken here to be of the form with space group P2_1/c (Jin et al., “Structure and Properties of the Sr₂In₁-xSnxSbO6 Double Perovskite”).", "A measured optical gap includes the effect of vibrations, which usually narrow it, by as much as 1 eV in the widest gaps. The exciton's binding lowers it too, and only some calculations include that. It can lie above a calculated one where the gap is indirect or forbidden, or where it is read from a Tauc plot, which depends on the kind of transition that is assumed.", "Measured: band gap 4.2 eV (powder, diffuse reflectance).", "Measured: optical gap 4.0 eV (roughly, leaving aside a weak absorption at lower energies, at room temperature, by diffuse reflectance, on a powder)."], "ground_state": {"method": "r²SCAN", "program": "dft", "energy_above_hull_meV_per_atom": 0, "band_gap_eV": 2.64, "band_gap_with_spin_orbit_eV": 2.64, "magnetic_order": "none"}, "notes_on_the_results": {"notes": ["The remaining notes are on the crystal's structure and ground state.", "Learned potentials relaxed some other structures of this formula and put them higher, and DFT didn't calculate them, so one may still be lower."]}, "run_times": {"this_property": ["HSE06 single point with band energies, 2 runs (20 atoms, bands at 1 k-point): 28 s (36 k-points) and 28 s (18 k-points) on 16 vCPUs (AMD EPYC).", "HSE06+SOC single point with band energies (20 atoms, 18 k-points, bands at 1 k-point): 1.9 min on 32 vCPUs (AMD EPYC).", "Together these used 75 vCPU-minutes."]}}